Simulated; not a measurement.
{"series": "Responses to fields and strains: Al0.67Sc0.33N with 4 Zn on cation sites and 4 X on cation sites, in a cell of 48 formula units, stress-free", "what_changes": "the element X", "about": "These values are gathered from the members' own records, and the series may have further members that aren't given here. A pair of members is compared in the methods that have both. The methods disagree on it if two put it in opposite orders, each by more than any stated margin, and it's otherwise too close to tell if one is within that margin. Signs are counted likewise. A percentage is null where the mean size is within the margin. Agreement between methods doesn't show that they're right.", "quantities": [{"quantity": "the wurtzite phase's static permittivity along c", "methods_and_checks": ["DFT, for one domain at 0 K, from structures that the learned potential PET-MAD proposed. Each functional has its own relaxations. Against measurements, the static permittivity of stress-free cells in r²SCAN+rVV10 had errors of −35 to +15% (9 values) in AlN and its alloys."], "members": [{"member": "Ti", "r²SCAN+rVV10": 15.93, "r²SCAN": 15.71, "PBEsol": 18.16, "LDA": 19.83, "HSE06": 15.53}, {"member": "Hf", "r²SCAN+rVV10": 15.92, "r²SCAN": 15.72, "PBEsol": 18.02, "LDA": 19.23, "HSE06": 15.7}, {"member": "Si", "r²SCAN+rVV10": 13.83, "r²SCAN": 13.75, "PBEsol": 14.97, "LDA": 14.9, "HSE06": 13.57}], "agreement": {"margin": 0.05, "all methods": {"on_each_member's_sign": {"agree": 3, "disagree": 0}, "on_each_pair's_order": {"agree": 2, "disagree": 1}}, "r²SCAN against r²SCAN+rVV10": {"on_each_member's_sign": {"agree": 3, "disagree": 0}, "on_each_pair's_order": {"agree": 2, "disagree": 0, "too_close_to_tell": 1}, "mean_difference": -0.167, "mean_absolute_difference_as_percent_of_the_mean_size": 1.1, "mean_absolute_difference_in_changes_between_members_as_percent_of_their_mean_size": 6.7}, "PBEsol against r²SCAN+rVV10": {"on_each_member's_sign": {"agree": 3, "disagree": 0}, "on_each_pair's_order": {"agree": 2, "disagree": 0, "too_close_to_tell": 1}, "mean_difference": 1.82, "mean_absolute_difference_as_percent_of_the_mean_size": 12.0, "mean_absolute_difference_in_changes_between_members_as_percent_of_their_mean_size": 51.9}, "LDA against r²SCAN+rVV10": {"on_each_member's_sign": {"agree": 3, "disagree": 0}, "on_each_pair's_order": {"agree": 2, "disagree": 0, "too_close_to_tell": 1}, "mean_difference": 2.76, "mean_absolute_difference_as_percent_of_the_mean_size": 18.1, "mean_absolute_difference_in_changes_between_members_as_percent_of_their_mean_size": 134.8}, "HSE06 against r²SCAN+rVV10": {"on_each_member's_sign": {"agree": 3, "disagree": 0}, "on_each_pair's_order": {"agree": 2, "disagree": 0, "too_close_to_tell": 1}, "mean_difference": -0.293, "mean_absolute_difference_as_percent_of_the_mean_size": 1.9, "mean_absolute_difference_in_changes_between_members_as_percent_of_their_mean_size": 8.6}}}, {"quantity": "the wurtzite phase's e33, in C/m²", "methods_and_checks": ["DFT, for one domain at 0 K, from structures that the learned potential PET-MAD proposed. Each functional has its own relaxations. Against measurements, the constants e of stress-free cells in r²SCAN+rVV10 had errors of −13 to +24% (14 values) in AlN and its alloys."], "members": [{"member": "Ti", "r²SCAN+rVV10": 3.06, "r²SCAN": 2.87, "PBEsol": 3.55, "LDA": 4.17, "HSE06": 2.99}, {"member": "Hf", "r²SCAN+rVV10": 3.17, "r²SCAN": 3.01, "PBEsol": 3.64, "LDA": 4.24, "HSE06": 3.17}, {"member": "Si", "r²SCAN+rVV10": 2.51, "r²SCAN": 2.37, "PBEsol": 2.69, "LDA": 2.91, "HSE06": 2.48}], "agreement": {"margin": 0.015, "all methods": {"on_each_member's_sign": {"agree": 3, "disagree": 0}, "on_each_pair's_order": {"agree": 3, "disagree": 0}}, "r²SCAN against r²SCAN+rVV10": {"on_each_member's_sign": {"agree": 3, "disagree": 0}, "on_each_pair's_order": {"agree": 3, "disagree": 0}, "mean_difference": -0.163, "mean_absolute_difference_as_percent_of_the_mean_size": 5.6, "mean_absolute_difference_in_changes_between_members_as_percent_of_their_mean_size": 7.6}, "PBEsol against r²SCAN+rVV10": {"on_each_member's_sign": {"agree": 3, "disagree": 0}, "on_each_pair's_order": {"agree": 3, "disagree": 0}, "mean_difference": 0.38, "mean_absolute_difference_as_percent_of_the_mean_size": 13.0, "mean_absolute_difference_in_changes_between_members_as_percent_of_their_mean_size": 47.0}, "LDA against r²SCAN+rVV10": {"on_each_member's_sign": {"agree": 3, "disagree": 0}, "on_each_pair's_order": {"agree": 3, "disagree": 0}, "mean_difference": 0.86, "mean_absolute_difference_as_percent_of_the_mean_size": 29.5, "mean_absolute_difference_in_changes_between_members_as_percent_of_their_mean_size": 107.6}, "HSE06 against r²SCAN+rVV10": {"on_each_member's_sign": {"agree": 3, "disagree": 0}, "on_each_pair's_order": {"agree": 3, "disagree": 0}, "mean_difference": -0.0333, "mean_absolute_difference_as_percent_of_the_mean_size": 1.1, "mean_absolute_difference_in_changes_between_members_as_percent_of_their_mean_size": 10.6}}}, {"quantity": "the wurtzite phase's d33 with its plane clamped, in pm/V", "methods_and_checks": ["DFT, for one domain at 0 K, from structures that the learned potential PET-MAD proposed. Each functional has its own relaxations. Against measurements, the constants d of stress-free cells in r²SCAN+rVV10 had errors of −22 to +28% (9 values) in AlN and its alloys."], "members": [{"member": "Ti", "note": "Its own record lists a doubt. The wurtzite phase's softest strain has a modulus of 67 GPa in r²SCAN+rVV10, 69 GPa in r²SCAN, 40 GPa in PBEsol, 23 GPa in LDA and 70 GPa in HSE06, so the constants d that involve it are uncertain.", "r²SCAN+rVV10": 18.28, "r²SCAN": 16.49, "PBEsol": 26.47, "LDA": 34.0, "HSE06": 17.74}, {"member": "Hf", "note": "Its own record lists a doubt. The wurtzite phase's softest strain has a modulus of 62 GPa in r²SCAN+rVV10, 66 GPa in r²SCAN, 36 GPa in PBEsol, 18 GPa in LDA and 63 GPa in HSE06, so the constants d that involve it are uncertain.", "r²SCAN+rVV10": 19.53, "r²SCAN": 17.85, "PBEsol": 27.89, "LDA": 36.42, "HSE06": 19.68}, {"member": "Si", "r²SCAN+rVV10": 12.11, "r²SCAN": 11.15, "PBEsol": 14.59, "LDA": 15.75, "HSE06": 11.97}], "agreement": {"margin": 0.05, "all methods": {"on_each_member's_sign": {"agree": 3, "disagree": 0}, "on_each_pair's_order": {"agree": 3, "disagree": 0}}, "r²SCAN against r²SCAN+rVV10": {"on_each_member's_sign": {"agree": 3, "disagree": 0}, "on_each_pair's_order": {"agree": 3, "disagree": 0}, "mean_difference": -1.48, "mean_absolute_difference_as_percent_of_the_mean_size": 8.9, "mean_absolute_difference_in_changes_between_members_as_percent_of_their_mean_size": 11.2}, "PBEsol against r²SCAN+rVV10": {"on_each_member's_sign": {"agree": 3, "disagree": 0}, "on_each_pair's_order": {"agree": 3, "disagree": 0}, "mean_difference": 6.34, "mean_absolute_difference_as_percent_of_the_mean_size": 38.1, "mean_absolute_difference_in_changes_between_members_as_percent_of_their_mean_size": 79.2}, "LDA against r²SCAN+rVV10": {"on_each_member's_sign": {"agree": 3, "disagree": 0}, "on_each_pair's_order": {"agree": 3, "disagree": 0}, "mean_difference": 12.1, "mean_absolute_difference_as_percent_of_the_mean_size": 72.6, "mean_absolute_difference_in_changes_between_members_as_percent_of_their_mean_size": 178.6}, "HSE06 against r²SCAN+rVV10": {"on_each_member's_sign": {"agree": 3, "disagree": 0}, "on_each_pair's_order": {"agree": 3, "disagree": 0}, "mean_difference": -0.177, "mean_absolute_difference_as_percent_of_the_mean_size": 1.7, "mean_absolute_difference_in_changes_between_members_as_percent_of_their_mean_size": 9.3}}}, {"quantity": "the wurtzite phase's thickness coupling kt², in %", "methods_and_checks": ["DFT, for one domain at 0 K, from structures that the learned potential PET-MAD proposed. Each functional has its own relaxations. Against measurements, the coupling of stress-free cells in r²SCAN+rVV10 had errors of −4 to +94% (7 values) in AlN and its alloys."], "members": [{"member": "Ti", "r²SCAN+rVV10": 28.4, "r²SCAN": 25.4, "PBEsol": 36.9, "LDA": 44.6, "HSE06": 27.8}, {"member": "Hf", "r²SCAN+rVV10": 30.5, "r²SCAN": 27.8, "PBEsol": 38.9, "LDA": 47.6, "HSE06": 31.0}, {"member": "Si", "r²SCAN+rVV10": 19.9, "r²SCAN": 17.8, "PBEsol": 22.9, "LDA": 25.8, "HSE06": 19.8}], "agreement": {"margin": 0.15, "all methods": {"on_each_member's_sign": {"agree": 3, "disagree": 0}, "on_each_pair's_order": {"agree": 3, "disagree": 0}}, "r²SCAN against r²SCAN+rVV10": {"on_each_member's_sign": {"agree": 3, "disagree": 0}, "on_each_pair's_order": {"agree": 3, "disagree": 0}, "mean_difference": -2.6, "mean_absolute_difference_as_percent_of_the_mean_size": 9.9, "mean_absolute_difference_in_changes_between_members_as_percent_of_their_mean_size": 8.5}, "PBEsol against r²SCAN+rVV10": {"on_each_member's_sign": {"agree": 3, "disagree": 0}, "on_each_pair's_order": {"agree": 3, "disagree": 0}, "mean_difference": 6.63, "mean_absolute_difference_as_percent_of_the_mean_size": 25.3, "mean_absolute_difference_in_changes_between_members_as_percent_of_their_mean_size": 51.9}, "LDA against r²SCAN+rVV10": {"on_each_member's_sign": {"agree": 3, "disagree": 0}, "on_each_pair's_order": {"agree": 3, "disagree": 0}, "mean_difference": 13.1, "mean_absolute_difference_as_percent_of_the_mean_size": 49.7, "mean_absolute_difference_in_changes_between_members_as_percent_of_their_mean_size": 105.7}, "HSE06 against r²SCAN+rVV10": {"on_each_member's_sign": {"agree": 3, "disagree": 0}, "on_each_pair's_order": {"agree": 3, "disagree": 0}, "mean_difference": -0.0667, "mean_absolute_difference_as_percent_of_the_mean_size": 1.5, "mean_absolute_difference_in_changes_between_members_as_percent_of_their_mean_size": 10.4}}}, {"quantity": "the wurtzite phase's C33, in GPa", "methods_and_checks": ["DFT, for one domain at 0 K, from structures that the learned potential PET-MAD proposed. Each functional has its own relaxations. Against measurements, the stiffness of stress-free cells in r²SCAN+rVV10 had errors of −16 to +14% (19 values) in AlN and its alloys."], "members": [{"member": "Ti", "r²SCAN+rVV10": 167.0, "r²SCAN": 174.0, "PBEsol": 134.0, "LDA": 123.0, "HSE06": 168.0}, {"member": "Hf", "r²SCAN+rVV10": 163.0, "r²SCAN": 168.0, "PBEsol": 130.0, "LDA": 116.0, "HSE06": 161.0}, {"member": "Si", "r²SCAN+rVV10": 207.0, "r²SCAN": 212.0, "PBEsol": 185.0, "LDA": 185.0, "HSE06": 207.0}], "agreement": {"margin": 1.5, "all methods": {"on_each_member's_sign": {"agree": 3, "disagree": 0}, "on_each_pair's_order": {"agree": 3, "disagree": 0}}, "r²SCAN against r²SCAN+rVV10": {"on_each_member's_sign": {"agree": 3, "disagree": 0}, "on_each_pair's_order": {"agree": 3, "disagree": 0}, "mean_difference": 5.67, "mean_absolute_difference_as_percent_of_the_mean_size": 3.2, "mean_absolute_difference_in_changes_between_members_as_percent_of_their_mean_size": 4.5}, "PBEsol against r²SCAN+rVV10": {"on_each_member's_sign": {"agree": 3, "disagree": 0}, "on_each_pair's_order": {"agree": 3, "disagree": 0}, "mean_difference": -29.3, "mean_absolute_difference_as_percent_of_the_mean_size": 16.4, "mean_absolute_difference_in_changes_between_members_as_percent_of_their_mean_size": 25.0}, "LDA against r²SCAN+rVV10": {"on_each_member's_sign": {"agree": 3, "disagree": 0}, "on_each_pair's_order": {"agree": 3, "disagree": 0}, "mean_difference": -37.7, "mean_absolute_difference_as_percent_of_the_mean_size": 21.0, "mean_absolute_difference_in_changes_between_members_as_percent_of_their_mean_size": 56.8}, "HSE06 against r²SCAN+rVV10": {"on_each_member's_sign": {"agree": 3, "disagree": 0}, "on_each_pair's_order": {"agree": 3, "disagree": 0}, "mean_difference": -0.333, "mean_absolute_difference_as_percent_of_the_mean_size": 0.6, "mean_absolute_difference_in_changes_between_members_as_percent_of_their_mean_size": 6.8}}}]}